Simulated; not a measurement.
{"formula": "ZrCl3", "space_group": "P6_3/mcm", "property": "relaxed structure and ground state", "method": {"name": "LDA", "program": "dft", "in_general": "The crystal is relaxed with density functional theory in a plane-wave PAW code, using LDA, the local density approximation, with spin. DFT starts from a learned potential's guess (PET-MAD or PET-OMat) where that lies near the starting structure, and from the starting structure too where the guess goes far. A few collinear magnetic orders are tried wherever a moment survives, and the relaxation keeps the starting symmetry unless such an order lowers it. All this is at 0 K, for perfectly ordered crystals, without zero-point energy, spin–orbit coupling, a Hubbard U or long-range dispersion forces.", "caveats": ["Its PAW files were made for PBE, and in tests two programs' LDA formation energies typically differed by 0.01 eV per atom, and by 0.02 in oxides.", "This is the usual hexagonal ZrCl₃. We have no sound measured structure of a monoclinic one."]}, "values": {"volume_Å3_per_atom": 24.51, "density_g_per_cm3": 3.35, "formation_energy_eV_per_atom": -1.984, "band_gap_eV": 0.0, "magnetic_order": "none"}, "structure": {"cell": {"a": 6.171, "c": 5.946}, "sites": [["Zr", "2b", 0, 0, 0], ["Cl", "6g", 0.3275, 0, 0.25]], "relaxed_in": "LDA", "starting_structure": "a calculated one from the Materials Project", "before_relaxation": {"space_group": "P6_3/mcm", "cell": {"a": 6.536, "c": 6.049}, "sites": [["Zr", "2b", 0, 0, 0], ["Cl", "6g", 0.3141, 0, 0.25]]}}, "notes_on_the_results": {"notes": ["Relaxed ZrCl₃: space group P6_3/mcm, 8 atoms in the primitive cell, 24.51 Å³ per atom, 3.35 g/cm³", "Neighbours: Zr has 6 Cl at 2.51 Å and 2 Zr at 2.97 Å [ZrCl₆ octahedron]. Cl has 2 Zr at 2.51 Å (73° apart).", "The strongest bonds, judged by their lengths, form chains, and the shortest contact between those is Cl–Cl at 3.59 Å.", "Formation energy: −1.984 eV per atom, from ω-Zr (space group P6/mmm; LDA puts this form 15 meV per atom lower than hcp Zr) and Cl₂ molecules.", "Magnetism: no moments. No lower state came from starting with parallel or opposed spins.", "Band gap (LDA): none, so it is a metal. The density of states at the Fermi level, averaged over about 0.1 eV, is 0.45 per eV per atom."]}, "run_times": {"this_calculation": ["LDA single point, 13 runs: from 3 s (8 atoms, 5×5×5 k-mesh, spin-polarised, light settings) to 10 s (16 atoms, 108 k-points, spin-polarised, light settings) on 4 vCPUs (AMD EPYC), summing to 63 s.", "LDA relaxation, 2 runs (8 atoms): 6 s (576 k-points, 2 steps) and 7 s (252 k-points, 6 steps) on 4 vCPUs (AMD EPYC).", "LDA single point with band energies (8 atoms, 7×7×7 k-mesh, bands at 121 k-points): 7 s on 4 vCPUs (AMD EPYC).", "Together these used 5.5 vCPU-minutes."]}}